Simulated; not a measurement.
{"formula": "Tl2Pb3CeSe6", "space_group": "C2/m", "property": "Bader charges", "method": {"name": "r²SCAN+rVV10, with Bader's analysis of the density", "program": "our DFT code", "known_error": "In our tests on over 100 crystals, our DFT code's and VASP's mean charges of an element differed by 0.01 e in the median, and by about 0.3 e at most, in perchlorates, where our DFT code's match a calculation with all the electrons."}, "notes": ["A Bader charge is not an oxidation state: in a salt it's usually smaller, and in an alloy it also counts how the atoms share the space.", "Our own script averages the atoms' charges, and gives any maximum of the density on a bond between two like atoms of a non-metal or metalloid to those atoms.", "The values leave out spin–orbit coupling.", "The remaining notes are on the crystal's structure and ground state.", "r²SCAN leaves the 4f electron of trivalent Ce at the Fermi level, which can make an insulator a metal. A partly filled 4f shell has several states in r²SCAN, and a calculation can end in one that is up to 0.1 eV per atom above the lowest.", "Without spin–orbit coupling, the gap in r²SCAN+rVV10 of a compound of Pb, Bi or Po can be far wider than the real one, as it is in PbTe and Bi₂Te₃."], "caution": "The crystal's structure or ground state is in some doubt; see the notes after the results.", "structure": {"cell": {"a": 7.701, "b": 13.238, "c": 7.417, "beta": 109.9}, "sites": [["Tl", "4g", 0, 0.1683, 0], ["Pb", "2c", 0, 0, 0.5], ["Pb", "4h", 0, 0.3368, 0.5], ["Ce", "2b", 0, 0.5, 0], ["Se", "4i", 0.2803, 0, 0.2557], ["Se", "8j", 0.2317, 0.3499, 0.2431]], "relaxed_in": "r²SCAN+rVV10", "starting_structure": "a calculated one from the Alexandria database"}, "values": {"mean_charges_e": {"Tl": 0.52, "Pb": 0.95, "Ce": 1.82, "Se": -0.95}, "mean_basin_volumes_Å3": {"Tl": 29.2, "Pb": 26.8, "Ce": 20.2, "Se": 32.8}}, "ground_state": {"method": "r²SCAN+rVV10", "program": "our DFT code", "energy_above_hull_meV_per_atom": 24, "magnetic_order": "none"}, "notes_on_the_results": {"notes": ["The remaining notes are on the crystal's structure and ground state.", "Its Ce comes out tetravalent, with no moment, which is doubtful in a compound without N, O, F or Cl: in our tests Ce was trivalent in all 30 such compounds that had a gap and a measured structure, though most of their formulas ask for that. So the real crystal, if it exists, may have moments on Ce, and then a narrower gap or none, whatever the method's usual error."]}, "run_times": {"this_property": ["Our DFT code, r²SCAN+rVV10 single point with Bader charges (12 atoms, 5×5×5 k-mesh): 26 s on 16 vCPUs (Intel Xeon)."]}}